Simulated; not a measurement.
{"formula": "CuGa", "space_group": "P6/mmm", "property": "optical response and colour of a metal", "method": {"name": "r²SCAN", "program": "dft", "known_error": "In our tests on 21 metals, its reflectance near 633 nm missed the measured one by 4 percentage points in the median, but by 19 to 28 in copper, TiN and AuAl₂, and in an earlier test by 38 in VN."}, "notes": ["The spectrum is that of independent particles, without local fields or spin–orbit coupling. The free electrons' damping isn't calculated, but taken as 0.1 eV. The transitions between bands are smeared by 0.1 eV, and their lifetimes, which would smooth peaks and dips, are left out.", "A reflectance is a flat surface's at normal incidence, and the colour is that of its mirror reflection in daylight. They and ε are means over polarisations. The film is free-standing and has that mean ε, and the sunlight is AM1.5G. The sphere is far smaller than the wavelength, and a value for a range is a mean over photon energy. The dip is the lowest clear local minimum from 390 to 750 nm, and its place is only rough.", "r²SCAN puts the filled d bands of Cu too high, so any transitions from them begin too low, in a true metal by some tenths of an eV.", "The lowest plasmon is taken as the first energy at which ε₁ rises through zero with an ε₂ under 2, or under 5 if that zero is sharp. The strongest peak of energy loss can lie far higher. Over 8 eV ε₁ often grazes zero, so the plasmon can be many eV wide, and another zero could have counted. Its energy hasn't been tested against measurement."], "structure": {"cell": {"a": 5.004, "c": 4.163}, "sites": [["Cu", "3f", 0.5, 0, 0], ["Ga", "1a", 0, 0, 0], ["Ga", "2d", "1/3", "2/3", 0.5]], "relaxed_in": "r²SCAN", "starting_structure": "a calculated one from the Open Quantum Materials Database"}, "values": {"unscreened_plasma_energy_of_free_electrons_eV": 6.78, "least_unscreened_plasma_energy_over_polarisations_eV": 6.39, "polarisation_of_plasmon_and_onset": "along c", "lowest_plasmon_eV": 13.67, "interband_onset_eV": null, "reflectance_percent": {"450 nm": 71, "550 nm": 69, "633 nm": 68, "650 nm": 68}, "permittivity_at_633_nm": {"ε1": -12, "ε2": 24}, "dip_in_reflectance": {"wavelength_nm": 650, "reflectance_percent": 68}, "interband_ε2": {"0.5 eV": 50, "0.75 eV": 42, "1 eV": 50, "1.25 eV": 38, "1.5 eV": 28, "2 eV": 24, "3 eV": 10, "5 eV": 7.0}, "plasmonic_quality_−ε1/ε2_at_633_nm": 0.48, "colour_CIELAB": {"L*": 86, "a*": 0, "b*": -2, "C*": 2}, "sunlight_absorbed_by_an_opaque_piece_percent": 26, "daylight_through_a_10_nm_film_percent": 17, "width_of_hyperbolic_range_eV": 0.0, "absorption_of_a_small_sphere_in_water_um2_per_um3": {"400 to 700 nm": 12, "700 to 1350 nm": 3.2}, "mean_interband_ε2_from_800_to_2500_nm": 41}, "ground_state": {"method": "r²SCAN", "program": "dft", "energy_above_hull_meV_per_atom": 25, "magnetic_order": "none"}, "notes_on_the_results": {"notes": ["The free electrons' plasma energy is 6.78 eV (6.4 across c and 7.5 along c). The plasmon is given for light polarised along c, where the crystal conducts best. With the transitions between bands, the lowest plasmon lies at 13.67 eV, where that polarisation's ε₁ rises through zero and ε₂, with the free electrons' part, is 0.59.", "Up to 8 eV, the mean ε₂ of the transitions between bands has a local peak of 7.0 at 5.0 eV. For light polarised along c, the ε₂ of the transitions between bands is already over 1 at 0.3 eV, the lowest energy that is looked at, so no onset is given. A clear window, in which it stays under 1 just above the plasmon, is looked for only where the plasmon lies under 5 eV.", "At 633 nm, depending on the polarisation, it reflects 65% across c and 73% along c, a contrast of 8 points.", "Between 0.5 and 5 eV, a small sphere of it in water absorbs with its most prominent peak at 3.92 eV, where its cross-section for each volume is 89 μm² per μm³ and ε is −3.8 + 4.5i. The sphere's plasmon needs ε₁ near −3.5 and a small ε₂.", "The remaining notes are on the crystal's structure and ground state.", "The crystal lies 25 meV per atom above another structure of this formula, one from our own calculations in space group C2/m."]}, "run_times": {"this_property": ["r²SCAN single point with independent-particle optics (6 atoms, 891 k-points, 79 bands, k·p interpolation between the k-points): 44 s on 4 vCPUs (Intel Xeon)."]}}